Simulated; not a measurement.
{"formula": "Sc2RuGe", "space_group": "P4/mmm", "property": "optical response and colour of a metal", "method": {"name": "r²SCAN", "program": "dft", "known_error": "In our tests on 21 metals, its reflectance near 633 nm missed the measured one by 4 percentage points in the median, but by 19 to 28 in copper, TiN and AuAl₂, and in an earlier test by 38 in VN."}, "notes": ["The spectrum is that of independent particles, without local fields or spin–orbit coupling. The free electrons' damping isn't calculated, but taken as 0.1 eV. The transitions between bands are smeared by 0.1 eV, and their lifetimes, which would smooth peaks and dips, are left out.", "A reflectance is a flat surface's at normal incidence, and the colour is that of its mirror reflection in daylight. They and ε are means over polarisations. The film is free-standing and has that mean ε, and the sunlight is AM1.5G. The sphere is far smaller than the wavelength, and a value for a range is a mean over photon energy.", "The lowest plasmon is taken as the first energy at which ε₁ rises through zero with an ε₂ under 2, or under 5 if that zero is sharp. The strongest peak of energy loss can lie far higher. Over 8 eV ε₁ often grazes zero, so the plasmon can be many eV wide, and another zero could have counted. Its energy hasn't been tested against measurement."], "structure": {"cell": {"a": 3.321, "c": 6.325}, "sites": [["Sc", "2g", 0, 0, 0.2377], ["Ru", "1c", 0.5, 0.5, 0], ["Ge", "1d", 0.5, 0.5, 0.5]], "relaxed_in": "r²SCAN", "starting_structure": "a calculated one from the Alexandria database"}, "values": {"unscreened_plasma_energy_of_free_electrons_eV": 4.75, "least_unscreened_plasma_energy_over_polarisations_eV": 3.94, "polarisation_of_plasmon_and_onset": "along c", "lowest_plasmon_eV": 14.5, "interband_onset_eV": null, "reflectance_percent": {"450 nm": 49, "550 nm": 54, "633 nm": 57, "650 nm": 57}, "permittivity_at_633_nm": {"ε1": -2.9, "ε2": 23}, "interband_ε2": {"0.5 eV": 4.9, "0.75 eV": 28, "1 eV": 36, "1.25 eV": 41, "1.5 eV": 34, "2 eV": 22, "3 eV": 15, "5 eV": 9.6}, "plasmonic_quality_−ε1/ε2_at_633_nm": 0.12, "colour_CIELAB": {"L*": 78, "a*": 1, "b*": 4, "C*": 5}, "sunlight_absorbed_by_an_opaque_piece_percent": 41, "daylight_through_a_10_nm_film_percent": 24, "width_of_hyperbolic_range_eV": 0.08, "absorption_of_a_small_sphere_in_water_um2_per_um3": {"400 to 700 nm": 14, "700 to 1350 nm": 4.4}, "mean_interband_ε2_from_800_to_2500_nm": 32}, "ground_state": {"method": "r²SCAN", "program": "dft", "energy_above_hull_meV_per_atom": 88, "magnetic_order": "none"}, "notes_on_the_results": {"notes": ["The free electrons' plasma energy is 4.75 eV (3.9 across c and 6.1 along c). The plasmon is given for light polarised along c, where the crystal conducts best. That polarisation's ε₁ first rises through zero at 1.03 eV, but with an ε₂ of 17 that is too damped to count as a plasmon. The lowest zero that is sharp, or has little loss, is the plasmon at 14.50 eV.", "Up to 8 eV, the mean ε₂ of the transitions between bands has local peaks of 43 at 1.3 eV and 18 at 4.1 eV. For light polarised along c, the ε₂ of the transitions between bands is already over 1 at 0.3 eV, the lowest energy that is looked at, so no onset is given. But it falls under 1 higher up. Counting only energies below 5 eV, it stays there longest from 0.39 eV, and that stretch ends at 0.64 eV. A clear window, in which it stays under 1 just above the plasmon, is looked for only where the plasmon lies under 5 eV.", "At 633 nm, by axis, ε is −5.0 + 27i across c and 1.4 + 15i along c. Depending on the polarisation, it reflects 62% across c and 47% along c, a contrast of 15 points.", "The absorption of a small sphere of it in water has no strong, clear peak between 0.5 and 5 eV, but rises to 54 μm² per μm³ by 5 eV. The sphere's plasmon needs ε₁ near −3.5 and a small ε₂.", "From 0.60 eV to 0.68 eV the crystal is hyperbolic: ε₁ is negative for one polarisation and positive for another, and in both larger in size than ε₂. The loss matters least at 0.64 eV, where ε is 30 + 28i across c and −59 + 15i along c. Its lower end is set by the positive ε₁, and just beyond it ε is 22 + 23i across c. Its upper end is set by the positive ε₁, and just beyond it ε is 35 + 35i across c."]}, "run_times": {"this_property": ["r²SCAN single point with independent-particle optics (4 atoms, 810 k-points, 405-point k-mesh for the optics, 64 bands, k·p interpolation between the k-points): 23 s on 4 vCPUs (AMD EPYC)."]}}